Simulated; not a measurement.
{"title": "Al(CH₃)₃(g) → Al(CH₃)₂* + CH₃*, at the two atoms of one dimer (bare Si and bare Si) on otherwise H-covered 3C-SiC(001)-2×1", "sort": "dissociative adsorption", "process": "epitaxy on 3C-SiC from the vapour, or its doping, pretreatment or contamination", "equation": "Al(CH₃)₃(g) → Al(CH₃)₂* + CH₃*", "surface": "H-covered 3C-SiC(001)-2×1: rows of dimers, eight to a cell, on the face that ends in Si. Each dangling bond bears H, except at the reacting site. The site is the two atoms of one dimer (Si and Si), which are bare. What it costs to uncover a site isn't counted. In the equation, * marks a group on the surface.", "molecules": ["trimethylaluminium"], "series": [{"series": "dissociative adsorption, as the crystal changes (reaction: Al(CH₃)₃(g) → Al(CH₃)₂* + CH₃*; face: (001)-2×1; cover of the other sites: H; site: the two atoms of one dimer)", "what_changes": "the crystal", "here": "3C-SiC, at the two atoms of one dimer (bare Si and bare Si)"}, {"series": "dissociative adsorption, as the reaction changes (crystal: 3C-SiC; face: (001)-2×1; cover of the other sites: H; at the two atoms of one dimer (bare Si and bare Si))", "what_changes": "the reaction", "here": "Al(CH₃)₃(g) → Al(CH₃)₂* + CH₃*"}], "method": {"slab": "The slab has 7 atomic layers, and was built at the bulk's r²SCAN+rVV10 lattice constants. Its lowest two layers are held, as is the underside's ending of H on dimers. The top's reconstruction and cover were chosen, and weren't tested against others. For this record DFT relaxed all but the 48 held atoms of the slab's 142 (Si₆₄C₄₈H₃₀), in a periodic cell of 12.31 by 12.31 Å at 90° (1.52 nm²) that is 27.5 Å high.", "dft": "Plane-wave PAW DFT in our DFT code, with a cutoff of 510 eV (around which the plane waves fade out), a 2×2 mesh of k-points shifted from Γ by 0.5 and 0.5 of a step, Gaussian smearing of 0.02 eV and a dipole correction. Each gas is one molecule in a box, at the same cutoff. Structures were converged on r²SCAN+rVV10's own forces, to 0.03 eV/Å unless a doubt says otherwise, by our optimiser, in which a learned potential only chooses the next point. Each energy is then a single point with a search for lower electronic states, magnetic ones included. The values in HSE06-D3(BJ), rev-vdW-DF2 and RPBE are such single points on r²SCAN+rVV10's structures, and not those methods' own minima or saddles. RPBE has no dispersion term, so can put a state that dispersion binds, as it does a large adsorbed molecule, far too high.", "search": "Paths were searched with the potential PET-MAD (PET-MAD-S 1.6, learned from r²SCAN without spin), with D3(BJ) added. From 2 choices of reacting atoms it relaxed 112 poses with the bonds half made, tried to climb from 20 of them to saddles, and drove the bonds from 10 other starts, and found 11 paths, repeats included. One of the lowest paths was then tried in DFT. A lower path, or another reaction altogether, may exist. Any barrier between the gas and the path's start wasn't searched for in DFT."}, "known_errors": ["This sort of step missed our check against measurements. Against 3 measured activation energies of hydrides' and HCl's sticking on Si(001) and Ge(001), with zero-point terms added and the lowest of our mechanisms for each, r²SCAN+rVV10 was off by 0.33 eV on average (98% of their mean size), and too low in each. On the same structures the error was 0.26 eV (77%) in HSE06-D3(BJ), 0.21 eV (62%) in rev-vdW-DF2, 0.19 eV (57%) in RPBE. An apparent activation energy of sticking is only a rough measure of the saddle's energy from the gas.", "In 94 random steps of this kind, a second search with two to four times the tries found a path more than 0.1 eV lower, or one with no barrier, in 6, where barriers averaged 1.0 eV. Six slower ones hadn't ended, and neither search can find a mechanism that wasn't among its routes.", "On our structures, mostly of non-metals, VASP's single points repeated 133 of r²SCAN+rVV10's barriers to 0.008 eV on average (1% of their mean size), and 159 reaction energies to 0.012 eV (1%). A finer k-mesh moved such values by under 0.01 eV on average (under 1%), and by 0.17 eV at most.", "Energies are electronic ones, extrapolated to no smearing, with no zero-point, thermal or entropy terms and no spin–orbit coupling. They hold for this slab and coverage, and the slab's size wasn't varied for this case."], "reacting_bonds": {"site_and_mechanism": "Al(CH₃)₂ goes to a surface Si atom and CH₃ to the other", "bonds_to_form": ["Al143–Si11", "C144–Si12"], "bonds_to_break": ["Al143–C144"]}, "outcome": "No barrier was found along this path. DFT followed it downhill to the reacted state. It starts 0.51 eV below the reactants apart, with the gas's nearest atom 2.5 Å from one of the surface's. The gas can also stay whole, as the adsorbed complex, and the barrier from that is unknown.", "values": [{"quantity": "barrier from the path's start to its end", "definition": "No saddle was found, in r²SCAN+rVV10. The other methods didn't test that.", "eV": {"r²SCAN+rVV10": 0.0}}, {"quantity": "adsorption energy", "definition": "The energy of the adsorbed complex less that of the reactants apart. It's negative where the gas binds. In that state Si12–C144 formed already, though none of the step's bonds has parted. Only places near the reacting sites were searched.", "eV": {"r²SCAN+rVV10": -1.22, "HSE06-D3(BJ)": -1.43, "rev-vdW-DF2": -1.02, "RPBE": -0.09}, "agreement": "The slab's 3 methods with dispersion agree on the sign, and span 0.41 eV, or 34% of r²SCAN+rVV10's value. RPBE, without dispersion, has the same sign as r²SCAN+rVV10."}, {"quantity": "reaction energy", "definition": "The energy of the path's end less that of the reactants apart. It's negative where the step releases energy. The product is the minimum in which this path ends, and may not be the lowest.", "eV": {"r²SCAN+rVV10": -3.38, "HSE06-D3(BJ)": -3.72, "rev-vdW-DF2": -3.07, "RPBE": -2.11}, "agreement": "The slab's 3 methods with dispersion agree on the sign, and span 0.65 eV, or 19% of r²SCAN+rVV10's value. RPBE, without dispersion, has the same sign as r²SCAN+rVV10."}], "notes": ["HSE06-D3(BJ)'s values are less sure, since the program warned of the surface before the step (dispersion reference change)."], "states": {"about": "All of these are r²SCAN+rVV10's, unless a key names another method. An atom's number is its place in the cell, and a bonded neighbour is any atom within about 1.3 times the sum of the covalent radii, which at a saddle can be a mere contact. Energies count from the surface before the step, with any arriving gas far away. Stiff vibrations are the harmonic ones above 1300 cm⁻¹, of the atoms around the reacting bonds alone. Bader's charges are left out where their basins were doubtful, and on a slab with covalent bonds between like atoms, where their signs can mislead. Löwdin's are on another scale, and are too positive by the electrons that their orbitals miss, as their mean shows. A slab's gap and edges are those of the whole thin slab at its k-points, surface states and underside included, so they aren't the material's own. Those points omit Γ, so they can overstate even the slab's gap, and serve only to compare states. Where a molecule has no bound empty level, its LUMO is a state of its box. The dipole is the whole cell's, and is positive where its positive end is on top.", "in_order": [{"state": "the surface before the step", "is": "a minimum", "bonded_neighbours_Å": {"Si11": "C23 1.99, C27 1.99, Si12 2.37", "Si12": "C24 1.83, C28 1.83, Si11 2.37"}, "loewdin_charges_e": {"Si11": 0.19, "Si12": 0.81, "mean of all atoms": 0.04}, "gap_eV": {"r²SCAN+rVV10": 1.06, "HSE06-D3(BJ)": 1.6}, "band_edges_from_the_vacuum_eV": {"r²SCAN+rVV10": {"highest_filled": -4.86, "lowest_empty": -3.8}, "HSE06-D3(BJ)": {"highest_filled": -5.11, "lowest_empty": -3.51}}, "dipole_e_Å": 0.04}, {"state": "the arriving gas", "is": "a molecule of AlC₃H₉", "lengths_Å": {"Al143–C144": 1.95}, "stiff_vibrations_per_cm": [1443, 1447, 3010, 3071, 3097], "bonded_neighbours_Å": {"Al143": "C152 1.95, C148 1.95, C144 1.95", "C144": "H146 1.09, H147 1.09, H145 1.10, Al143 1.95"}, "loewdin_charges_e": {"Al143": 1.21, "C144": -0.89, "mean of all atoms": 0.03}, "homo_lumo_gap_eV": {"r²SCAN+rVV10": 5.76, "HSE06-D3(BJ)": 6.41}}, {"state": "the adsorbed complex", "is": "a minimum off the path, the lowest that was found with the gas whole, which may lie at another site", "energy_eV": -1.22, "lengths_Å": {"Al143–C144": 2.24, "C144–Si12": 1.96, "Al143–H137": 1.79}, "stiff_vibrations_per_cm": [1410, 1438, 2945, 3097, 3126], "bonded_neighbours_Å": {"Si12": "C28 1.89, C24 1.89, C144 1.96, Si11 2.40", "H137": "Si9 1.57, Al143 1.79", "Al143": "H137 1.79, C148 1.94, C152 1.94, C144 2.24", "C144": "H147 1.09, H146 1.10, H145 1.10, Si12 1.96, Al143 2.24"}, "loewdin_charges_e": {"Si12": 0.8, "H137": -0.2, "Al143": 1.15, "C144": -0.76, "mean of all atoms": 0.04}, "gap_eV": {"r²SCAN+rVV10": 1.3, "HSE06-D3(BJ)": 1.76}, "dipole_e_Å": 0.61, "other_bonds_since_the_reactants": "H137–Al143 formed"}, {"state": "the path's start", "is": "no minimum, but the point from which DFT's free relaxation began, as the potential's search placed it", "energy_eV": -0.51, "lengths_Å": {"Al143–Si11": 3.84, "C144–Si12": 3.69, "Al143–C144": 1.97}}, {"state": "the path's end", "is": "a minimum", "energy_eV": -3.38, "lengths_Å": {"Al143–Si11": 2.5, "C144–Si12": 1.89, "Al143–C144": 4.3}, "stiff_vibrations_per_cm": [1445, 1453, 3025, 3102, 3126], "bonded_neighbours_Å": {"Si11": "C27 1.92, C23 1.92, Si12 2.41, Al143 2.50", "Si12": "C144 1.89, C24 1.90, C28 1.90, Si11 2.41", "Al143": "C152 1.96, C148 1.96, Si11 2.50", "C144": "H146 1.09, H147 1.09, H145 1.09, Si12 1.89"}, "loewdin_charges_e": {"Si11": 0.34, "Si12": 0.83, "Al143": 0.8, "C144": -0.74, "mean of all atoms": 0.04}, "gap_eV": {"r²SCAN+rVV10": 2.47, "HSE06-D3(BJ)": 3.02}, "dipole_e_Å": 0.16}]}, "structures": {"about": "Positions in Å of the reacting groups and the atoms that hold them, with the vacuum along +z. The slab is periodic in its plane, so two bonded atoms may be printed a cell apart. The minima and saddles are r²SCAN+rVV10's.", "the path's start": "Si11 6.34 6.15 14.03; Si12 8.66 6.16 13.54; C23 6.18 4.61 12.78; C24 9.24 4.60 12.77; C27 6.18 7.70 12.78; C28 9.24 7.71 12.77; Al143 7.67 6.04 17.63; C144 9.54 6.36 17.11; H145 10.11 6.47 18.05; H146 10.02 5.52 16.59; H147 9.73 7.28 16.55; C148 7.13 4.19 17.98; H149 7.30 3.98 19.04; H150 6.08 4.00 17.79; H151 7.72 3.46 17.42; C152 6.65 7.55 18.35; H153 6.06 8.05 17.58; H154 5.96 7.23 19.14; H155 7.31 8.31 18.79", "the path's end": "Si11 6.43 6.16 13.85; Si12 8.83 6.15 13.85; C23 6.17 4.60 12.75; C24 9.21 4.62 12.79; C27 6.17 7.71 12.75; C28 9.21 7.69 12.79; Al143 5.23 6.16 16.05; C144 9.51 6.12 15.61; H145 8.68 6.01 16.30; H146 10.20 5.29 15.77; H147 10.04 7.04 15.86; C148 5.13 4.53 17.16; H149 4.72 4.80 18.13; H150 4.53 3.71 16.76; H151 6.14 4.13 17.32; C152 5.09 7.78 17.15; H153 4.52 8.61 16.74; H154 4.65 7.51 18.11; H155 6.10 8.17 17.35"}, "run_times": ["relaxations with the learned potential PET-MAD and D3(BJ) (142 atoms): 204 s on 8 vCPUs (AMD EPYC).", "search for the step's paths with the learned potential PET-MAD and D3(BJ) (155 atoms): 4,638 s on 16 vCPUs (Intel Xeon).", "r²SCAN+rVV10 relaxation in our DFT code, with the learned potential PET-MAD choosing the steps, 4 runs (142 to 155 atoms): 125 to 383 s each on 16 vCPUs (AMD EPYC, Intel Xeon).", "r²SCAN+rVV10 single point in our DFT code, with a search for lower electronic states, 6 runs (142 to 155 atoms): 134 to 396 s each on 16 vCPUs (AMD EPYC, AMD EPYC 9755, Intel Xeon, Intel Xeon 6975P-C).", "r²SCAN+rVV10 relaxation of a molecule in our DFT code, with the learned potential PET-MAD choosing the steps (13 atoms): 23 s on 8 vCPUs (AMD EPYC).", "r²SCAN+rVV10 single point of a molecule in our DFT code, with a search for lower electronic states (13 atoms): 24 s on 8 vCPUs (AMD EPYC).", "r²SCAN+rVV10 search for saddles and their ends in our DFT code, with the learned potential PET-MAD choosing the steps (155 atoms): 418 s on 16 vCPUs (AMD EPYC).", "rev-vdW-DF2 single point of a molecule in our DFT code, with a search for lower electronic states (13 atoms): 16 s on 8 vCPUs (AMD EPYC).", "RPBE single point of a molecule in our DFT code, with a search for lower electronic states (13 atoms): 10 s on 8 vCPUs (AMD EPYC).", "HSE06-D3(BJ) single point of a molecule in our DFT code, with a search for lower electronic states (13 atoms): 24 s on 8 vCPUs (AMD EPYC).", "rev-vdW-DF2 single point in our DFT code, with a search for lower electronic states (142 atoms): 197 s on 16 vCPUs (Intel Xeon).", "RPBE single point in our DFT code, with a search for lower electronic states (142 atoms): 203 s on 16 vCPUs (Intel Xeon).", "HSE06-D3(BJ) single point in our DFT code, with a search for lower electronic states (142 atoms): 31 s on one H100.", "rev-vdW-DF2 single points on 2 structures in our DFT code, with a search for lower electronic states (155 atoms): 238 s on 16 vCPUs (Intel Xeon).", "RPBE single points on 2 structures in our DFT code, with a search for lower electronic states (155 atoms): 192 s on 16 vCPUs (AMD EPYC).", "HSE06-D3(BJ) single points on 2 structures in our DFT code, with a search for lower electronic states (155 atoms): 68 s on one H100.", "r²SCAN+rVV10 force constants by finite differences in our DFT code, 3 runs (142 to 155 atoms): 1,269 to 2,388 s each on 16 vCPUs (AMD EPYC, AMD EPYC 9755, Intel Xeon).", "r²SCAN+rVV10 force constants by finite differences in our DFT code (13 atoms): 178 s on 8 vCPUs (AMD EPYC)."]}